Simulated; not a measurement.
{"formula": "V4BC2", "space_group": "Cmcm", "property": "plasma frequency and Fermi velocity", "method": {"name": "r²SCAN", "program": "The DFT code and BoltzTraP2 26.3.1", "known_error": "In our tests on 28 metals, its plasma frequencies missed the measured ones by 13% in the median and were mostly too high, most of all in the magnets Fe and FeSn, at 1.7 and 2.6 times the measured."}, "notes": ["BoltzTraP2 interpolated the bands from 258 irreducible k-points. The sums over the Fermi surface are at 300 K, without spin–orbit coupling. The plasma frequency is Drude's, unscreened. All electrons are taken to have one mean free path λ, which isn't calculated. Correlations that make electrons heavier are left out."], "structure": {"cell": {"a": 2.955, "b": 9.503, "c": 9.791}, "sites": [["V", "4a", 0, 0, 0], ["V", "4c", 0, 0.4449, 0.25], ["V", "8f", 0, 0.2704, 0.6172], ["B", "4c", 0, 0.1042, 0.25], ["C", "8f", 0, 0.3625, 0.0642]], "relaxed_in": "r²SCAN", "starting_structure": "a calculated one from the Alexandria database"}, "values": {"plasma_frequency_eV": 2.59, "rms_fermi_velocity_1e5_m_per_s": 2.38, "resistivity_times_mean_free_path_1e-16_ohm_m2": 19.4, "lowest_plasma_frequency_eV": 2.33, "highest_plasma_frequency_eV": 3.0, "resistivity_times_mean_free_path_along_best_axis_1e-16_ohm_m2": 16.2, "resistivity_times_mean_free_path_along_worst_axis_1e-16_ohm_m2": 21.5}, "ground_state": {"method": "r²SCAN", "program": "dft", "energy_above_hull_meV_per_atom": 52, "magnetic_order": "none"}, "notes_on_the_results": {"notes": ["The plasma frequency is 3.00 eV along a, 2.37 along c and 2.33 along b, with a root mean square of 2.59. On their own k-mesh, these sums have 0.44 states per eV and atom at the Fermi level.", "The resistivity times λ is 16.2 × 10⁻¹⁶ Ω m² along a, 21.5 along c and 21.5 along b, with a harmonic mean of 19.4."]}, "run_times": {"this_property": ["r²SCAN single point with band energies, 3 runs (14 atoms, 324 k-points): from 7 s (bands at 114 k-points) to 13 s (bands at 320 k-points) on 16 vCPUs (AMD EPYC), summing to 32 s.", "BoltzTraP2, band interpolation and Boltzmann transport, 2 runs (14 atoms): 4 s (7 bands, 114 irreducible k-points) and 5 s (8 bands, 258 irreducible k-points) on 4 vCPUs (AMD EPYC).", "Together these used 9.1 vCPU-minutes."]}}